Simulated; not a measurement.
{"formula": "AcPtGeO6", "space_group": "P312", "property": "Bader charges", "method": {"name": "r²SCAN, with Bader's analysis of the density", "program": "our DFT code", "known_error": "In our tests on over 100 crystals, our DFT code's and VASP's mean charges of an element differed by 0.01 e in the median, and by about 0.3 e at most, in perchlorates, where our DFT code's match a calculation with all the electrons."}, "notes": ["Sites are numbered by element in the order of the structure's list, and are given only where an element's atoms differ by 0.05 e or more.", "A range is over the atoms of one site, which the magnetic order or its distortion makes unlike.", "A Bader charge is not an oxidation state: in a salt it's usually smaller, and in an alloy it also counts how the atoms share the space.", "Our own script averages the atoms' charges, and gives any maximum of the density on a bond between two like atoms of a non-metal or metalloid to those atoms.", "Electrons between the atoms, as in an electride, count as an atom's unless the density has a maximum there.", "The values leave out spin–orbit coupling.", "The remaining notes are on the crystal's structure and ground state.", "Without a U, r²SCAN can turn an insulating oxide or halide with moments into a metal.", "The magnetic orders were compared without spin–orbit coupling, which is strong on Pt, and can change which is lowest.", "r²SCAN can give a metal moments that are too large, or that the real one lacks, and can choose the wrong order."], "caution": "The crystal's structure or ground state is in some doubt; see the notes after the results.", "values": {"mean_charges_e": {"Pt": 1.82, "Ac": 2.43, "Ge": 2.51, "O": -1.13}, "charges_of_unlike_sites_e": {"O": {"from": -1.15, "to": -1.08}}, "mean_basin_volumes_Å3": {"Pt": 12.0, "Ac": 22.6, "Ge": 6.2, "O": 13.8}}, "structure": {"cell": {"a": 5.137, "c": 5.398}, "sites": [["Pt", "1a", 0, 0, 0], ["Ac", "1d", "1/3", "2/3", 0.5], ["Ge", "1e", "2/3", "1/3", 0], ["O", "6l", 0.3445, 0.0488, 0.8008]], "relaxed_in": "r²SCAN", "starting_structure": "a calculated one from the Alexandria database"}, "ground_state": {"method": "r²SCAN", "program": "our DFT code", "energy_above_hull_meV_per_atom": 59, "magnetic_order": "ferromagnetic", "kind_of_order_is_decided_in_this_method": false}, "notes_on_the_results": {"notes": ["The remaining notes are on the crystal's structure and ground state.", "The magnetic order is undecided, since the lowest states are too close to rank with confidence.", "A distortion to a lower symmetry strains the crystal by up to 1.4% and shifts atoms by up to 0.04 Å, which is averaged out in the structure that is given."]}, "run_times": {"this_property": ["Our DFT code, r²SCAN single point with Bader charges (9 atoms, 720 k-points, spin-polarised): 63 s on 16 vCPUs (Intel Xeon)."]}}